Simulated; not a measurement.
{"formula": "Ba3ZnNb2O9", "space_group": "P-3m1", "property": "point defect", "of": {"defect": "interstitial H"}, "method": {"name": "HSE06 supercell at one k-point, with the atoms held where r²SCAN left them after a search in PBEsol, and corrected for its size", "program": "VASP 6.6.1, with our DFT code for the band gap and the permittivities, and pydefect 0.10.1 for the correction"}, "notes": ["Charges from +1 to −1 were calculated, in a supercell of 90 atoms whose images lie 10.0 Å apart. There, at one mean-value k-point, away from Γ, VASP relaxed twelve defect structures with PBEsol, and then, with r²SCAN, the best at each charge that the defect held. A relaxation stops, often at its first step in the second functional, once it is predicted to gain under 4 meV more in the first or 8 meV in the second, and that gain is counted. One that runs out of steps may have up to 50 meV left. The size correction (after Kumagai and Oba) uses a static permittivity of 36 to 60 by axis.", "Only its likeliest places were calculated, so a lower one may have been missed. Only the nearest neighbours are listed, so longer bonds may be left out.", "The remaining notes are on the crystal's structure and ground state.", "In a wide-gap oxide of Ti, V, Nb, Ta, Mo or W, the gap in r²SCAN is typically 0 to 15% below the measured edge of absorption, by our tests."], "caution": "Some of these results are doubtful; see the notes after them.", "values": {"host_band_gap_eV": 4.35, "stable_charges": [1, 0, -1], "transition_levels": [{"charges": "+1/0", "above_valence_band_eV": 3.99, "below_conduction_band_eV": 0.36}, {"charges": "0/-1", "above_valence_band_eV": 4.29, "below_conduction_band_eV": 0.06}]}, "structure": {"cell": {"a": 5.789, "c": 7.11}, "sites": [["Ba", "1a", 0, 0, 0], ["Ba", "2d", "1/3", "2/3", 0.3352], ["Zn", "1b", 0, 0, 0.5], ["Nb", "2d", "1/3", "2/3", 0.8227], ["O", "3e", 0.5, 0, 0], ["O", "6i", 0.1722, 0.8278, 0.6757]], "relaxed_in": "r²SCAN", "starting_structure": "a calculated one from the Materials Project"}, "ground_state": {"method": "r²SCAN", "program": "our DFT code", "energy_above_hull_meV_per_atom": 0, "magnetic_order": "none"}, "notes_on_the_results": {"notes": ["VASP then ran HSE06 on three of the defect's structures and on the perfect cell, with the atoms held. Those are the states that were stable in r²SCAN or might become so, and the hybrid hasn't tested any other charge. The valence-band top is the perfect cell's highest level, moved by r²SCAN's step from its k-point to the true top, and the gap of 4.4 eV is HSE06's by our DFT code.", "As the Fermi level rises through the gap, the defect's charge goes from +1 to 0, then −1. (+1/0) lies 3.99 eV above the valence-band top and 0.36 eV below the conduction-band bottom. (0/−1) lies 4.29 eV above the valence-band top and 0.06 eV below the conduction-band bottom.", "Counting from the valence-band top, the study from r²SCAN's energies, in the same gap, has (+1/0) at 3.89 eV; (0/−1) unsettled at 4.30 eV. That study's energy at a charge of 0 isn't plain r²SCAN's, whose self-interaction tends to spread a carrier. The trapped electron's energy is taken from its orbital, as calculated in the same structure without that carrier.", "At a charge of +1, it has 1 O at 0.99 Å. At a charge of 0, with one unpaired electron and 72% of the atoms' spin on one Nb, it has 1 O at 0.98 Å. At a charge of −1, it has 1 Nb at 1.73 Å, 2 O at 1.99 Å and 2 Ba at 2.38 to 2.45 Å.", "With self-interaction taken out, the study in r²SCAN traps an electron 0.46 eV from the conduction-band bottom, at a charge of 0. Methods can differ by half an eV or more on such a carrier, even on one structure.", "The level (0/−1) lies so near the conduction-band bottom that the charge −1 may not be stable. In the study in r²SCAN, the last electron at a charge of −1 is bound hardly more deeply, if at all, than one that traps itself in the perfect crystal, which gains 0.17 eV with its self-interaction avoided. So it may belong or pass to the host, and that charge may not be stable. In such a compound of Nb, HSE06's gap may be too wide as well as too narrow, and the levels' depths err with it."], "on_the_method": {"known_error": "This sort of defect wasn't checked systematically, but donors' levels deeper than 0.1 eV were 0.3 eV from measured ones on average, and anion vacancies' 0.5 eV."}}, "run_times": {"this_property": ["Our DFT code, r²SCAN single point (15 atoms, 4×4×4 k-mesh): 7 s on 4 vCPUs (AMD EPYC).", "Our DFT code, HSE06 single point with band energies (15 atoms, 36 k-points, bands at 2 k-points): 39 s on 16 vCPUs (AMD EPYC).", "Our DFT code, r²SCAN single point with band energies (15 atoms, 100 k-points, bands at 4 k-points): 12 s on 4 vCPUs (AMD EPYC).", "Our DFT code, r²SCAN DFPT Γ-point phonons, permittivity and Born charges with their ground state (15 atoms, 4×4×4 k-mesh, further k-points of its own for the field's response): 24 s on 16 vCPUs (AMD EPYC).", "pydefect, finite-size charge corrections, 17 runs: 2 to 3 s each on 4 vCPUs, summing to 44 s.", "Its runs, timed or not, include those on the perfect crystal, and the semilocal search for the defect's structures."]}}